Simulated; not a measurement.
{"formula": "Tl2MoO4", "space_group": "P-3m1", "property": "electric field gradients and quadrupole couplings", "method": {"name": "r²SCAN", "program": "dft", "known_error": "In our tests on 74 crystals, 83 quadrupole couplings of various elements lay typically 10% from the measured ones, and within 25% four times in five, though small ones can be far off."}, "notes": ["The gradients are for atoms at rest. Vzz is the tensor's principal value of largest size. A coupling is the size of eQVzz/h, for the isotope's tabulated quadrupole moment Q (Stone, IAEA, INDC(NDS)-0833, 2021). A site's number counts its element's sites in the structure's order.", "Spin–orbit coupling is left out, which can move the gradients at and beside Tl. In our tests it moved some heavy elements' by next to nothing, and Bi's in Bi₂Se₃ by over half.", "We haven't compared a gradient at Tl1, Tl2 and Tl3 with measurement, so the known error doesn't cover it.", "The remaining notes are on the crystal's structure and ground state.", "A real form can lie above another if it is made at high pressure or temperature. DFT can also misrank two forms, as r²SCAN puts rutile above anatase, and hcp Co above bcc.", "In a wide-gap oxide of Ti, V, Nb, Ta, Mo or W, the gap in r²SCAN is typically 0 to 15% below the measured edge of absorption, by our tests.", "With spin–orbit coupling a gap in r²SCAN is usually too narrow, so it needn't be nearer the real one than the gap without."], "values": {"sites": {"Tl1": {"Vzz_1e21_V_per_m2": -11.0, "asymmetry": 0.0}, "Tl2": {"Vzz_1e21_V_per_m2": -11.5, "asymmetry": 0.0}, "Tl3": {"Vzz_1e21_V_per_m2": -22.5, "asymmetry": 0.0}, "Mo": {"Vzz_1e21_V_per_m2": -1.76, "asymmetry": 0.0, "isotope": "95Mo", "quadrupole_coupling_size_MHz": 0.939, "highest_NQR_line_MHz": 0.282}, "O1": {"Vzz_1e21_V_per_m2": 3.17, "asymmetry": 0.0, "Vzz_axis": "along c (towards a neighbouring Mo)", "isotope": "17O", "quadrupole_coupling_size_MHz": 1.96, "highest_NQR_line_MHz": 0.589}, "O2": {"Vzz_1e21_V_per_m2": 1.03, "asymmetry": 0.56, "Vzz_axis": "towards a neighbouring Mo", "isotope": "17O", "quadrupole_coupling_size_MHz": 0.64, "highest_NQR_line_MHz": 0.182}}}, "structure": {"cell": {"a": 6.191, "c": 8.336}, "sites": [["Tl", "1a", 0, 0, 0], ["Tl", "1b", 0, 0, 0.5], ["Tl", "2d", "1/3", "2/3", 0.1821], ["Mo", "2d", "1/3", "2/3", 0.6832], ["O", "2d", "1/3", "2/3", 0.4702], ["O", "6i", 0.1786, 0.8214, 0.7566]], "relaxed_in": "r²SCAN", "starting_structure": "a calculated one from the Materials Project"}, "ground_state": {"method": "r²SCAN", "program": "dft", "energy_above_hull_meV_per_atom": 9, "magnetic_order": "none"}, "notes_on_the_results": {"notes": ["By Löwdin's projections, O1's p orbital along the axis of Vzz holds 1.52 electrons, and the two across it 1.66 each on average; O2's p orbital along the axis of Vzz holds 1.54 electrons, and the two across it 1.63 each on average. These counts move charge from anions to cations, so they compare only between sites with like neighbours, and to about 0.03 electron. In our tests an imbalance of under 0.2 electron followed the gradient poorly.", "The remaining notes are on the crystal's structure and ground state.", "The crystal lies 9 meV per atom above another structure of this formula, a measured one (COD 2103606) in space group C2."]}, "run_times": {"this_property": ["r²SCAN single point with electric field gradients (14 atoms, 144 k-points): 11 s on 4 vCPUs (AMD EPYC).", "r²SCAN single point (14 atoms, 144 k-points): 13 s on 4 vCPUs (AMD EPYC).", "Together these used 96 vCPU-seconds."]}}